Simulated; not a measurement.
{"formula": "Zn3Te2Se", "space_group": "Cc", "property": "spontaneous polarisation and its reversal", "method": {"name": "r²SCAN+rVV10, by the Berry phase along a path from a relaxed non-polar structure, at 0 K", "program": "The DFT code, with our own scripts for that structure, the path, the branch and the barrier", "known_error": "The error of these figures isn't known, since our tests against measurement counted no such run."}, "notes": ["Of six far references that were found, DFT was given only the two that a learned potential, PET-OMat, chose after relaxing each itself. No value here is the potential's.", "References were sought only in the crystal's primitive cell. An antipolar order that needs a larger cell wasn't tried, and could lie far lower, even below the crystal.", "The search can miss a real ferroelectric, as in our tests it did NaNO₂, which reverses by turning its groups.", "The values leave out spin–orbit coupling.", "The remaining notes are on the crystal's structure and ground state.", "The gap in r²SCAN+rVV10 is typically 20 to 30% too narrow, by our tests.", "With spin–orbit coupling a gap in r²SCAN+rVV10 is usually too narrow, so it needn't be nearer the real one than the gap without."], "caution": "Some of these results are doubtful; see the notes after them.", "structure": {"cell": {"a": 7.269, "b": 12.589, "c": 7.265, "beta": 109.43}, "sites": [["Zn", "4a", 0, 0.0751, 0], ["Zn", "4a", 0.0044, 0.2396, 0.5187], ["Zn", "4a", 0.0268, 0.4165, 0.0199], ["Te", "4a", 0.3847, 0.0846, 0.1374], ["Te", "4a", 0.3854, 0.253, 0.6371], ["Se", "4a", 0.3853, 0.42, 0.1382]], "relaxed_in": "r²SCAN+rVV10", "starting_structure": "a calculated one from the Alexandria database"}, "values": {"spontaneous_polarisation_μC_per_cm2": null, "switching_barrier_upper_bound_meV_per_atom": null, "polar_well_depth_upper_bound_meV_per_atom": null, "ideal_switching_field_upper_bound_MV_per_cm": null}, "ground_state": {"method": "r²SCAN+rVV10", "program": "dft", "energy_above_hull_meV_per_atom": 13, "magnetic_order": "none"}, "notes_on_the_results": {"notes": ["This run failed a check, so its figures are only in these notes, as calculated, and aren't given as values. The route that was found is so long and so high that it says little of the crystal's own polarisation.", "The polarisation came out as 64.4 μC/cm², along [1 0 1]. The polarisation is the change from the reference, a non-polar structure halfway to the reversed crystal, on the one branch that the Berry phase follows over 11 points of a path from there to the crystal, which are interpolated and not relaxed. It is the charge that this route carries, and one that moves other atoms, or turns whole molecules, can give another size or the opposite sign.", "Relaxed with its symmetry held, the reference has space group C2/m, and came out 233 meV per atom above the crystal.", "With its own axes and origin, it has a = 12.995 Å, b = 7.925 Å, c = 6.637 Å and beta = 117.51°, with Zn at 4e (0.25, 0.25, 0), Zn at 4i (0.0103, 0, 0.7611), Zn at 4i (0.3512, 0, 0.504), Te at 4h (0, 0.2605, 0.5), Te at 4i (0.3349, 0, 0.8803) and Se at 4i (0.158, 0, 0.1686).", "From the reference to the crystal, the crystal's sites move along the polarisation by Zn1 +1.20, Zn2 +0.28, Zn3 +1.67, Te1 −0.01, Te2 0.00 and Se 0.00 Å, measured from the mean of the Se atoms. The largest shift in any direction is 3.02 Å, of Zn.", "Barrier to reversal: at most 539 meV per atom, at 38% of the way from the crystal to the reference. The points between the two are interpolated and not relaxed, so the hump may be far smaller or absent on a better path, and another route could be easier. Without the hump, the barrier would be the reference's own height.", "Ideal switching field: at most 282 MV/cm, from the path's steepest slope of the energy against the polarisation, with the whole crystal turning over at once. Real crystals switch at far lower fields, by moving the walls between domains, if they don't break down first.", "The path has a gap at every point that was calculated, and the reference's is 0.95 eV.", "Another reference, in space group Immm, lies 295 meV per atom above the crystal. It gives no polarisation, since it has no gap, or one under 0.15 eV, in r²SCAN+rVV10 (whose gaps are usually too narrow).", "The search found only far references, which take a large shear, or a shift of over 1.2 Å for some atom or 0.56 Å as a root mean square. A real crystal may well not switch by so long a route.", "A path with a barrier of over 300 meV per atom doesn't show that a field could reverse the crystal."]}, "run_times": {"this_property": ["The learned potential PET-OMat, screening of polarisation-switching paths (12 atoms, 6 paths): 26 s on 4 vCPUs (AMD EPYC).", "r²SCAN+rVV10 relaxation, 5 runs (12 atoms): from 13 s (36 k-points, 7 steps) to 35 s (48 k-points, 18 steps) on 16 vCPUs, summing to 1.9 min.", "r²SCAN+rVV10 single point (12 atoms, 360 k-points): 18 s on 16 vCPUs (Intel Xeon).", "r²SCAN+rVV10 single point with band energies, 3 runs (12 atoms, 36 k-points): from 9 s (bands at 30 k-points) to 23 s (bands at 155 k-points) on 16 vCPUs (Intel Xeon), summing to 44 s.", "r²SCAN+rVV10 single point with Berry-phase polarisation, 11 runs (12 atoms, 5×5×5 k-mesh): 11 to 52 s each on 16 vCPUs, summing to 4.5 min.", "Together these used 2.0 vCPU-hours."]}}